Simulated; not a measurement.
{"step": "SiClI2* → SiI2* + Cl*", "face": "NiSi₂(111)", "about": "Part of a network of reactions for the thermal atomic layer deposition of NiSi2 on itself. The slab was cut from the crystal at rev-vdW-DF2's lattice (a = 5.437 Å), and is 10.9 Å thick, with its lowest 50% of atoms held and Si outermost. In rev-vdW-DF2 it had the lowest surface energy of 18 endings of 9 low-index faces that aren't polar, each in its smallest cell, at chemical potentials midway between those of the film's equilibria with its two neighbouring solids. In rev-vdW-DF2's tests of this slab with Cl, CO and an adatom, a finer k-mesh than the energies' moved an energy of adsorption by up to 0.02 eV (2.5%), a wider cell (where the site was the same) by 0.009 eV (1.1%), and more held layers by 0.01 eV (1.2%), where the percentages are of those energies' mean size.", "method": "Plane-wave PAW DFT in our DFT code. rev-vdW-DF2 made the structures and vibrations, from starts that learned potentials proposed, and r²SCAN+rVV10, optB88-vdW and RPBE are single points on those structures. optB88-vdW is close kin to rev-vdW-DF2, so their agreement shows little, and RPBE has no dispersion, so it binds large fragments too weakly. A star marks what is adsorbed. Each fragment is alone in its cell on a clean face, where a film that grows is crowded and rough. Energies are electronic, with no zero-point energy unless they say so. The slab is Ni36Si72, with its lowest 54 atoms held, in a cell of 1.15 nm² by 27.5 Å, with a dipole correction. Its k-mesh is 2×2 shifted for structures and 3×3 shifted for energies, which are extrapolated from a Gaussian smearing of 0.2 eV. Each energy had a search for lower electronic states. rev-vdW-DF2's also tested for a magnet, and the other methods have spin only where it found one. Wavenumbers are with the slab held still, so by the reduced mass the stretch of a bond to one of its atoms is too low, by up to about half where that atom is much the lighter. Reactants and products are each at their lowest found, and apart, from runs that aren't among those timed here. Atoms count as bonded within 1.22 times the sum of their covalent radii plus 0.1 Å, and hollows of different stacking aren't told apart.", "search": "The learned potential PET-MAD began 18 scans and 40 guesses with the bonds half made, and refined the lowest, which it also tried at 24 other places. Another learned potential climbed from 32 copies of the lowest tops. DFT tried 3 of the lowest paths, and a lower one may exist. Moves between sites and conformers are taken to be faster than the step. One calculator jumped between all these structures, which is the likely cause of any warning on its trajectory's energy.", "known_errors": ["Against 15 barriers of small molecules on Ru, Rh, Ir and NiAl, derived from measurements (three are those of functionals that match molecular beams, one of them RPBE), the mean absolute error was 0.41 eV (46% of the mean size) in rev-vdW-DF2, 0.50 (55%) in r²SCAN+rVV10, 0.35 (39%) in optB88-vdW and 0.16 (18%) in RPBE. On average rev-vdW-DF2 put the 7 from the gas 0.56 eV (77%) too low, the 5 splittings on the surface 0.29 eV (31%) too low and the 3 recombinations 0.28 eV (22%) too high. In rev-vdW-DF2, 29 differences between them of over 0.2 eV (0.87 on average) were 58% off, and 86% had the right sign. So rev-vdW-DF2 missed our pass mark (0.2 eV and 25%, with differences under 50% off and 85% right in sign). RPBE met it. Trends between faces are barely tested. No measured case had a halogen, a precursor or a large ligand, or was on Mo or a silicide.", "A random 162 steps were searched again on PET-MAD alone, about three times as hard and from another seed. In rev-vdW-DF2 its top was over 0.1 eV lower (about 14% of a typical barrier) in 24, and that much higher in 11. Only 10 of the lower ones were converged saddles that lead to the products, and those were at most 0.5 eV lower.", "As a test of the program alone, VASP made r²SCAN+rVV10 single points on the same structures for 1099 steps of smaller fragments without spin. Its barriers differed from our DFT code's by a mean 0.004 eV (0.6% of their mean size), and by at most 0.03."], "outcome": "The top is a saddle that was converged on DFT's forces, with a negative curvature along its mode. DFT relaxations from its two sides gave the structures before and after it. Those could stop at 0.05 eV/Å, so either may be a shelf and no true minimum.", "top_above_the_reactants_eV": {"rev-vdW-DF2": 0.72, "r²SCAN+rVV10": 0.88, "optB88-vdW": 0.72, "RPBE": 0.71, "range": "0.17 eV, 22% of their mean size (0.16 eV without RPBE)"}, "rates": {"about": "By transition-state theory, at kT/h over the highest in free energy of the top and the two sides, with no tunnelling, diffusion or count of equivalent paths. Where two fragments meet, a constant is per site, and is to be multiplied by both coverages. The adsorbate's atoms vibrate harmonically on a rigid slab, with imaginary modes and those under 50 cm⁻¹ raised to that, which understates the entropy of what is loosely bound.", "°C": [200, 300, 400], "forward": {"rev-vdW-DF2_zero_point_change_to_the_top_eV": -0.03, "rev-vdW-DF2_prefactor_over_the_top_at_300_°C_per_s": "7.4e+12", "log10_rate_constant_per_s": {"rev-vdW-DF2": [5.4, 6.8, 7.7], "r²SCAN+rVV10": [3.8, 5.4, 6.5], "optB88-vdW": [5.5, 6.8, 7.7], "RPBE": [5.6, 6.9, 7.8], "range": [1.8, 1.5, 1.3], "range_without_RPBE": [1.7, 1.4, 1.2]}}}, "in_rev-vdW-DF2": {"apart": {"SiClI2*": "Si to 1 Si", "Cl*": "Cl to 1 Si"}, "along_the_path": {"before": {"eV_against_the_top_on_the_structures_mesh": -0.72, "parting_Cl1–Si2_Å": 2.08, "bonded": "Si to 1 Si"}, "top": {"eV_against_the_top_on_the_structures_mesh": 0.0, "parting_Cl1–Si2_Å": 2.85, "bonded": "Cl to 1 Si; Si to 1 Si"}, "after": {"eV_against_the_top_on_the_structures_mesh": -0.53, "parting_Cl1–Si2_Å": 4.02, "bonded": "Cl to 1 Si; Si to 1 Si; I to 1 Si (×2)"}}, "at_the_top": {"bonds_to_the_slab_Å": {"Cl1–Si(s)": [2.19], "Si2–Si(s)": [2.38]}, "own_bonds_Å": {"Si2–I3": 2.49, "Si2–I4": 2.48}, "bader_charge_e": -0.64, "bader_charges_e": {"Cl1": -0.68, "Si2": 0.81, "I3": -0.38, "I4": -0.39}, "work_function_eV": {"clean": 4.74, "with_it": 4.82}, "largest_move_of_a_slab_atom_Å": 0.1, "wavenumbers_cm-1": "62i 15 19 23 43 50 72 84 154 238 342 354", "structure_Å": "Cl1 0.00 0.00 2.20; Si2 -2.85 0.15 2.28; I3 -3.25 2.40 3.25; I4 -3.72 -1.61 3.80; Si(s) 0.31 0.07 0.03; Si(s) -3.48 0.06 -0.01"}}, "notes": ["SiI2* has no energy, as it relaxed to SiI* + I*."], "run_times": ["a search for a fragment's poses with the learned potential PET-MAD (112 atoms): 552 s on 16 vCPUs (Intel Xeon).", "a search for a step's saddles with the learned potential PET-MAD (112 atoms): 1,358 s on 16 vCPUs (Intel Xeon).", "rev-vdW-DF2 search for a saddle and its ends in our DFT code, with the learned potential PET-MAD choosing the steps, 2 runs (112 atoms): 571 to 599 s each on 16 vCPUs (AMD EPYC).", "rev-vdW-DF2 relaxation of a slab in our DFT code (108 atoms): 33 s on 16 vCPUs (AMD EPYC).", "rev-vdW-DF2 single point on a slab in our DFT code, with a search for lower electronic states, 3 runs (108 to 112 atoms): 26 to 818 s each on 16 vCPUs (AMD EPYC, Intel Xeon).", "r²SCAN+rVV10 single point on a slab in our DFT code, with a search for lower electronic states, 2 runs (108 to 112 atoms): 128 to 297 s each on 16 vCPUs (AMD EPYC, Intel Xeon).", "optB88-vdW single point on a slab in our DFT code, with a search for lower electronic states, 2 runs (108 to 112 atoms): 47 to 104 s each on 16 vCPUs (AMD EPYC, Intel Xeon).", "RPBE single point on a slab in our DFT code, with a search for lower electronic states, 2 runs (108 to 112 atoms): 45 to 179 s each on 16 vCPUs (AMD EPYC, Intel Xeon).", "searches for saddles and their ends with a learned potential, and not DFT (112 atoms): 19 s on one shared H100.", "rev-vdW-DF2 force constants of an adsorbate by finite differences in our DFT code (112 atoms): 896 s on 16 vCPUs (Intel Xeon)."]}